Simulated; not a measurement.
{"formula": "Zr4CoCu", "space_group": "P4/mmm", "property": "magnetic ground state among collinear orders", "method": {"name": "r²SCAN", "program": "dft", "known_error": "On metals of V to Ni other than oxides and halides in our tests, it told rightly whether a magnet has a net moment or is an antiferromagnet in 82 of 96, made strong magnets' net moments 14% too large on average, and gave moments to 13 of 22 that have no magnetic order. Its competing phases and elements may have used any of our builds. Put on one zero, their energies agreed within 0.13 meV per atom in nine of ten, but about one magnetic run in fifty ended in another state."}, "notes": ["The moments are spins alone, and a site's is that within a sphere whose radius is about 0.4 of its atom's shortest bond.", "A label such as Zr2 counts that element's sites, in the structure's order.", "r²SCAN puts the magnetic metals Cr, Fe and Co too low in energy beside many of their compounds, so one that has been made can seem unstable, most of all where that element is among its competing phases.", "Plain r²SCAN's moments in the antiferromagnetic metals that we tested were about right where the measured ones are large, but 1 to 2 μB too high where those are about 2 μB or less. Plain r²SCAN also gives moments, small or large, to many metals that have no magnetic order."], "caution": "Some of these results are doubtful; see the notes after them.", "values": {"magnetic_order": "antiferromagnetic", "kind_of_order_is_decided_in_this_method": false, "net_moment_μB_per_formula_unit": 0.0, "site_moments_μB": {"Zr2": [0.05, -0.05], "Co": [1.54, -1.54]}, "list_of_orders": [{"order": "spins opposed in none of the Co–Co pairs at 3.22 Å and half at 11.03 Å", "energy_meV_per_magnetic_atom": -0.9}, {"order": "the ground state's order (spins opposed in none of the Co–Co pairs at 3.22 Å and all at 11.03 Å)", "energy_meV_per_magnetic_atom": -0.5}, {"order": "parallel spins", "energy_meV_per_magnetic_atom": 0}, {"order": "spins opposed in 1/4 of the Co–Co pairs at 3.22 Å and none at 11.03 Å", "energy_meV_per_magnetic_atom": 30}, {"order": "spins opposed in all of the Co–Co pairs at 3.22 Å and none at 11.03 Å", "energy_meV_per_magnetic_atom": 106}]}, "structure": {"cell": {"a": 3.216, "c": 11.034}, "sites": [["Zr", "2g", 0, 0, 0.3429], ["Zr", "2h", 0.5, 0.5, 0.1474], ["Co", "1a", 0, 0, 0], ["Cu", "1d", 0.5, 0.5, 0.5]], "relaxed_in": "r²SCAN", "starting_structure": "a guess, made by putting other elements into a structure that a learned potential had relaxed, and scaling its cell"}, "ground_state": {"method": "r²SCAN", "program": "dft", "energy_above_hull_meV_per_atom": 13}, "notes_on_the_results": {"notes": ["By their coarse meshes of k-points, the list's energies can be several meV off.", "The magnetic order is undecided, since the lowest states are too close to rank with confidence. One of them has a net moment of 1.2 μB per formula unit, and the values are for another. Spins are parallel out to 10.17 Å, and opposed in all of the Co–Co pairs at 11.03 Å and in all at 11.49 Å. The spins form alternating (001) layers, 11.0 Å apart.", "This is the lowest state found from ten collinear starts. The list's distances and energies, per Co, are from rougher runs with fewer k-points, on the structure relaxed from parallel spins. With the full k-points, and relaxed only where that promised a gain, this state lies 2.7 meV per Co below parallel spins. Relaxing this order promised next to no gain, so its structure is the one to which the parallel start relaxed. The order that is lowest in the list ends 1.9 meV per Co above this one. The list leaves out further states, from +50 up."]}}